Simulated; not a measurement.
{"formula": "Y3Ag2Sn4", "space_group": "C2/m", "property": "optical response and colour of a metal", "method": {"name": "r²SCAN", "program": "dft", "known_error": "In our tests on 21 metals, its reflectance near 633 nm missed the measured one by 4 percentage points in the median, but by 19 to 28 in copper, TiN and AuAl₂, and in an earlier test by 38 in VN."}, "notes": ["The spectrum is that of independent particles, without local fields or spin–orbit coupling. The free electrons' damping isn't calculated, but taken as 0.1 eV. The transitions between bands are smeared by 0.1 eV, and their lifetimes, which would smooth peaks and dips, are left out.", "A reflectance is a flat surface's at normal incidence, and the colour is that of its mirror reflection in daylight. They and ε are means over polarisations. The film is free-standing and has that mean ε, and the sunlight is AM1.5G. The sphere is far smaller than the wavelength, and a value for a range is a mean over photon energy.", "r²SCAN puts the filled d bands of Ag too high, so any transitions from them begin too low, in a true metal by some tenths of an eV.", "The lowest plasmon is taken as the first energy at which ε₁ rises through zero with an ε₂ under 2, or under 5 if that zero is sharp. The strongest peak of energy loss can lie far higher. Over 8 eV ε₁ often grazes zero, so the plasmon can be many eV wide, and another zero could have counted. Its energy hasn't been tested against measurement."], "caution": "The crystal's structure or ground state is in some doubt; see the notes after the results.", "structure": {"cell": {"a": 11.682, "b": 4.564, "c": 8.854, "beta": 108.5}, "sites": [["Y", "2a", 0, 0, 0], ["Y", "4i", 0.3671, 0, 0.308], ["Ag", "4i", 0.3019, 0, 0.6193], ["Sn", "4i", 0.0655, 0, 0.3818], ["Sn", "4i", 0.2999, 0, 0.9308]], "relaxed_in": "r²SCAN", "starting_structure": "a guess, made by putting other elements into a known structure and scaling its cell"}, "values": {"unscreened_plasma_energy_of_free_electrons_eV": 3.01, "least_unscreened_plasma_energy_over_polarisations_eV": 2.44, "polarisation_of_plasmon_and_onset": "in the direction in which the crystal conducts best", "lowest_plasmon_eV": 13.06, "interband_onset_eV": null, "reflectance_percent": {"450 nm": 50, "550 nm": 50, "633 nm": 51, "650 nm": 51}, "permittivity_at_633_nm": {"ε1": 5.6, "ε2": 22}, "interband_ε2": {"0.5 eV": 34, "0.75 eV": 30, "1 eV": 21, "1.25 eV": 20, "1.5 eV": 22, "2 eV": 21, "3 eV": 18, "5 eV": 7.2}, "colour_CIELAB": {"L*": 76, "a*": 0, "b*": 0, "C*": 1}, "sunlight_absorbed_by_an_opaque_piece_percent": 48, "daylight_through_a_10_nm_film_percent": 22, "width_of_hyperbolic_range_eV": 0.0, "absorption_of_a_small_sphere_in_water_um2_per_um3": {"400 to 700 nm": 12, "700 to 1350 nm": 5.0}, "mean_interband_ε2_from_800_to_2500_nm": 25}, "ground_state": {"method": "r²SCAN", "program": "dft", "energy_above_hull_meV_per_atom": 65, "magnetic_order": "none"}, "notes_on_the_results": {"notes": ["The free electrons' plasma energy is 3.01 eV (3.3 along b, 3.2 along a and 2.4 perpendicular to the ab plane). The plasmon is given for light polarised in the direction in which the crystal conducts best. That polarisation's ε₁ first rises through zero at 0.95 eV, but with an ε₂ of 21 that is too damped to count as a plasmon. The lowest zero that is sharp, or has little loss, is the plasmon at 13.06 eV.", "For light polarised in the direction in which the crystal conducts best, the ε₂ of the transitions between bands is already over 1 at 0.3 eV, the lowest energy that is looked at, so no onset is given. A clear window, in which it stays under 1 just above the plasmon, is looked for only where the plasmon lies under 5 eV.", "At 633 nm, depending on the polarisation, the reflectance runs from 48 to 56%, a contrast of 9 points by the unrounded values.", "The absorption of a small sphere of it in water has no strong, clear peak between 0.5 and 5 eV, but rises to 75 μm² per μm³ by 5 eV. The sphere's plasmon needs ε₁ near −3.5 and a small ε₂.", "From 2.18 eV to 3.19 eV, ε₁ is negative for one polarisation and positive for another, and that is the widest of several such stretches. But to count as hyperbolic it has to be larger in size than ε₂ in both, and no such range is 0.05 eV wide. Within that stretch it comes nearest at 2.96 eV, where ε is −1.8 + 17i at 34° from a and 3.0 + 17i at 52° from c.", "The remaining notes are on the crystal's structure and ground state.", "The crystal's relaxation moved far from the starting structure."]}, "run_times": {"this_property": ["r²SCAN single point with independent-particle optics (9 atoms, 288 k-points, 144-point k-mesh for the optics, 142 bands, k·p interpolation between the k-points): 2.6 min on 4 vCPUs (AMD EPYC)."]}}